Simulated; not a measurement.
{"series": "Al(iPr-amd)(CH3)2* → Al(iPr-amd)(CH3)* + CH3* (iPr-amd is N,N'-diisopropylacetamidinate, C8H17N2), on the clean faces of conductors", "what_changes": "the face", "about": "These values are gathered from the members' own records, and the series may have further members that aren't given here. A pair of members is compared in the methods that have both. The methods disagree on it if two put it in opposite orders, each by more than any stated margin, and it's otherwise too close to tell if one is within that margin. Signs are counted likewise. A percentage is null where the mean size is within the margin. Agreement between methods doesn't show that they're right.", "quantities": [{"quantity": "the reaction's energy, in eV", "methods_and_checks": ["Plane-wave PAW DFT. rev-vdW-DF2 made the structures and vibrations, from starts that learned potentials proposed, and r²SCAN+rVV10, optB88-vdW and RPBE are single points on those structures. optB88-vdW is close kin to rev-vdW-DF2, so their agreement shows little, and RPBE has no dispersion, so it binds large fragments too weakly. A star marks what is adsorbed. Each fragment is alone in its cell on a clean face, where a film that grows is crowded and rough. Energies are electronic, with no zero-point energy unless they say so. Against 9 binding energies of H, O and small molecules on Ru, Rh and Ir, derived from measurements, the mean absolute error was 0.33 eV (29% of the mean size) in rev-vdW-DF2, 0.49 (43%) in r²SCAN+rVV10, 0.33 (29%) in optB88-vdW and 0.29 (25%) in RPBE. In rev-vdW-DF2, all of them were too strong. RPBE's error is mostly that of NH₃ and two alkanes, which it binds too weakly or not at all. In rev-vdW-DF2, 7 differences between them of over 0.2 eV (0.61 on average) were 25% off, and 100% had the right sign. So rev-vdW-DF2 missed our pass mark (0.2 eV and 25%, with differences under 50% off and 85% right in sign). Trends between faces are barely tested. No measured case had a halogen, a precursor or a large ligand, or was on Mo or a compound. In all 26 whole reactions that were checked against tabulated enthalpies (of metal halides, carbonyls and RuO₄), all four methods put the way from the gaseous precursor to the film too far uphill, by a mean 1.6 to 1.9 eV a molecule (47% to 57% of the mean size). Their spread doesn't show this error, and how it's shared among the steps is unknown."], "members": [{"member": "Co(0001)", "rev-vdW-DF2": -0.85, "r²SCAN+rVV10": -0.89, "optB88-vdW": -0.66, "RPBE": 0.02}, {"member": "CoAl(110)", "rev-vdW-DF2": -0.85, "r²SCAN+rVV10": -0.93, "optB88-vdW": -0.76, "RPBE": -1.26}, {"member": "Cu(111)", "rev-vdW-DF2": -0.07, "r²SCAN+rVV10": -0.3, "optB88-vdW": 0.07, "RPBE": 0.36}, {"member": "NiAl(100)", "rev-vdW-DF2": -0.8, "r²SCAN+rVV10": -0.77, "optB88-vdW": -0.89, "RPBE": -1.03}, {"member": "NiAl(110)", "rev-vdW-DF2": -0.41, "r²SCAN+rVV10": -0.68, "optB88-vdW": -0.21, "RPBE": 0.36}, {"member": "Ni₂Al₃(10-11)", "rev-vdW-DF2": -0.87, "r²SCAN+rVV10": -0.88, "optB88-vdW": -0.86, "RPBE": -1.04}, {"member": "η₂-CuAl(001)", "rev-vdW-DF2": -0.97, "r²SCAN+rVV10": -1.0, "optB88-vdW": -0.95, "RPBE": -1.07}, {"member": "θ-CuAl₂(001)", "rev-vdW-DF2": -0.33, "r²SCAN+rVV10": -0.38, "optB88-vdW": -0.25, "RPBE": -0.47}, {"member": "θ-CuAl₂(101)", "rev-vdW-DF2": -0.48, "r²SCAN+rVV10": -0.75, "optB88-vdW": -0.41, "RPBE": -0.67}], "agreement": {"all methods but RPBE": {"on_each_member's_sign": {"agree": 8, "disagree": 1}, "on_each_pair's_order": {"agree": 28, "disagree": 2, "too_close_to_tell": 6}}, "all methods": {"on_each_member's_sign": {"agree": 6, "disagree": 2, "too_close_to_tell": 1}, "on_each_pair's_order": {"agree": 22, "disagree": 7, "too_close_to_tell": 7}}, "r²SCAN+rVV10 against rev-vdW-DF2": {"on_each_member's_sign": {"agree": 9, "disagree": 0}, "on_each_pair's_order": {"agree": 30, "disagree": 0, "too_close_to_tell": 6}, "mean_difference": -0.106, "mean_absolute_difference_as_percent_of_the_mean_size": 17.9, "mean_absolute_difference_in_changes_between_members_as_percent_of_their_mean_size": 37.4}, "optB88-vdW against rev-vdW-DF2": {"on_each_member's_sign": {"agree": 8, "disagree": 1}, "on_each_pair's_order": {"agree": 29, "disagree": 0, "too_close_to_tell": 7}, "mean_difference": 0.0789, "mean_absolute_difference_as_percent_of_the_mean_size": 15.8, "mean_absolute_difference_in_changes_between_members_as_percent_of_their_mean_size": 30.3}, "RPBE against rev-vdW-DF2": {"on_each_member's_sign": {"agree": 6, "disagree": 2, "too_close_to_tell": 1}, "on_each_pair's_order": {"agree": 23, "disagree": 4, "too_close_to_tell": 9}, "mean_difference": 0.0922, "mean_absolute_difference_as_percent_of_the_mean_size": 58.8, "mean_absolute_difference_in_changes_between_members_as_percent_of_their_mean_size": 145.7}}}, {"quantity": "the barrier, as the rise from the reactants to the highest of them, the top and the products, in eV", "methods_and_checks": ["Plane-wave PAW DFT. rev-vdW-DF2 made the structures and vibrations, from starts that learned potentials proposed, and r²SCAN+rVV10, optB88-vdW and RPBE are single points on those structures. optB88-vdW is close kin to rev-vdW-DF2, so their agreement shows little, and RPBE has no dispersion, so it binds large fragments too weakly. A star marks what is adsorbed. Each fragment is alone in its cell on a clean face, where a film that grows is crowded and rough. Energies are electronic, with no zero-point energy unless they say so. Against 15 barriers of small molecules on Ru, Rh, Ir and NiAl, derived from measurements (three are those of functionals that match molecular beams, one of them RPBE), the mean absolute error was 0.41 eV (46% of the mean size) in rev-vdW-DF2, 0.50 (55%) in r²SCAN+rVV10, 0.35 (39%) in optB88-vdW and 0.16 (18%) in RPBE. On average rev-vdW-DF2 put the 7 from the gas 0.56 eV (77%) too low, the 5 splittings on the surface 0.29 eV (31%) too low and the 3 recombinations 0.28 eV (22%) too high. In rev-vdW-DF2, 29 differences between them of over 0.2 eV (0.87 on average) were 58% off, and 86% had the right sign. So rev-vdW-DF2 missed our pass mark (0.2 eV and 25%, with differences under 50% off and 85% right in sign). RPBE met it. Trends between faces are barely tested. No measured case had a halogen, a precursor or a large ligand, or was on Mo or a silicide. In all 26 whole reactions that were checked against tabulated enthalpies (of metal halides, carbonyls and RuO₄), all four methods put the way from the gaseous precursor to the film too far uphill, by a mean 1.6 to 1.9 eV a molecule (47% to 57% of the mean size). Their spread doesn't show this error, and how it's shared among the steps is unknown."], "members": [{"member": "Co(0001)", "note": "On the lowest proposed path DFT found no saddle, and its start relaxed straight to the products. The top changes the cell's moment by -2.0 μB in rev-vdW-DF2, but by +0.4 in r²SCAN+rVV10, so their magnetic states may differ.", "r²SCAN+rVV10": 0.03, "optB88-vdW": 0.42, "RPBE": 1.78}, {"member": "CoAl(110)", "rev-vdW-DF2": 0.0, "r²SCAN+rVV10": 0.0, "optB88-vdW": 0.13, "RPBE": 0.11}, {"member": "Cu(111)", "rev-vdW-DF2": 0.71, "r²SCAN+rVV10": 0.56, "optB88-vdW": 0.8, "RPBE": 1.46}, {"member": "NiAl(100)", "rev-vdW-DF2": 0.45, "r²SCAN+rVV10": 0.51, "optB88-vdW": 0.45, "RPBE": 0.42}, {"member": "NiAl(110)", "r²SCAN+rVV10": 0.0, "optB88-vdW": 0.14, "RPBE": 0.89}, {"member": "Ni₂Al₃(10-11)", "rev-vdW-DF2": 0.65, "r²SCAN+rVV10": 0.69, "optB88-vdW": 0.73, "RPBE": 0.22}, {"member": "η₂-CuAl(001)", "rev-vdW-DF2": 0.13, "r²SCAN+rVV10": 0.06, "optB88-vdW": 0.22, "RPBE": 0.0}, {"member": "θ-CuAl₂(001)", "rev-vdW-DF2": 0.32, "r²SCAN+rVV10": 0.37, "optB88-vdW": 0.41, "RPBE": 0.0}, {"member": "θ-CuAl₂(101)", "note": "In DFT a rough band between a minimum of the reactants and one of the products showed no saddle above both, so the top is the highest minimum on it. ", "rev-vdW-DF2": 0.3, "r²SCAN+rVV10": 0.17, "optB88-vdW": 0.34, "RPBE": 0.14}]}]}